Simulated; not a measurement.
{"formula": "NbVRu2Sb2", "space_group": "Pm", "property": "band gap", "method": {"name": "HSE06, without phonons or spin–orbit coupling, but for the values that name the coupling", "program": "dft", "known_error": "In our tests on 13 compounds of Ru, Rh or Os without moments, to which it gave under 2.3 eV, HSE06's gap was always wider than the measured one, by 0.35 eV on average."}, "notes": ["HSE06's band edges were sought on its k-mesh, at points where the ground state's bands lie at or near their edges, and where its own levels pointed to a narrower gap. So a place that symmetry doesn't fix is usually taken from those bands, and is only rough.", "The change that spin–orbit coupling makes to the gap is from HSE06 made self-consistent with it.", "Coordinates of k are in the reciprocal axes of the conventional cell."], "values": {"band_gap_eV": 1.01, "gap_type": "indirect", "valence_top_at": "zone-boundary point k = (0, 0, 0.5)", "conduction_bottom_at": "zone-boundary point k = (0, 0.5, 0.5)", "least_direct_gap_eV": 1.25, "least_direct_gap_at": "near k = (0, 0, 0.22)", "band_gap_with_spin_orbit_eV": 1.01, "least_direct_gap_with_spin_orbit_eV": 1.24}, "structure": {"cell": {"a": 8.605, "b": 4.309, "c": 12.909, "beta": 109.46}, "sites": [["Nb", "1a", 0, 0, 0], ["Nb", "1a", 0.2472, 0, 0.4987], ["Nb", "1a", 0.498, 0, -0.0001], ["Nb", "1b", 0.624, 0.5, 0.7487], ["V", "1a", 0.7482, 0, 0.4963], ["V", "1b", 0.1211, 0.5, 0.7461], ["V", "1b", 0.3749, 0.5, 0.25], ["V", "1b", 0.8728, 0.5, 0.25], ["Ru", "1a", 0.1832, 0, 0.8709], ["Ru", "1a", 0.4394, 0, 0.3735], ["Ru", "1a", 0.6874, 0, 0.8746], ["Ru", "1a", 0.931, 0, 0.372], ["Ru", "1b", 0.0648, 0.5, 0.1284], ["Ru", "1b", 0.3064, 0.5, 0.6243], ["Ru", "1b", 0.5612, 0.5, 0.1275], ["Ru", "1b", 0.8129, 0.5, 0.6205], ["Sb", "1a", 0.1252, 0, 0.2512], ["Sb", "1a", 0.3714, 0, 0.749], ["Sb", "1a", 0.6229, 0, 0.2496], ["Sb", "1a", 0.8736, 0, 0.7447], ["Sb", "1b", 0.2477, 0.5, 0.9984], ["Sb", "1b", 0.4999, 0.5, 0.4976], ["Sb", "1b", 0.751, 0.5, 0.003], ["Sb", "1b", 0.9944, 0.5, 0.4955]], "relaxed_in": "r²SCAN", "starting_structure": "a calculated one from the Open Quantum Materials Database"}, "ground_state": {"method": "r²SCAN", "program": "dft", "energy_above_hull_meV_per_atom": 16, "band_gap_eV": 0.4, "band_gap_with_spin_orbit_eV": 0.39, "magnetic_order": "none"}, "run_times": {"this_property": ["HSE06 single point with band energies (24 atoms, 50 k-points, bands at 10 k-points): 1.9 min on 32 vCPUs (AMD EPYC).", "HSE06 single point with band energies (24 atoms, 12 k-points, bands at 3 k-points): 43 s on 16 vCPUs (AMD EPYC).", "HSE06+SOC single point with band energies (24 atoms, 12 k-points, bands at 3 k-points): 5.2 min on 32 vCPUs (AMD EPYC).", "Together these used 4.0 vCPU-hours."]}}